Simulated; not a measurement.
{"formula": "CaGeO3", "space_group": "Pnma", "property": "relaxed structure and ground state", "method": {"name": "PBE+D3", "program": "dft", "in_general": "The crystal is relaxed with density functional theory in a plane-wave PAW code, using PBE+D3, with spin. That is PBE, a GGA functional, with the D3(BJ) correction for dispersion forces. DFT starts from a learned potential's guess (PET-MAD or PET-OMat) where that lies near the starting structure, and from the starting structure too where the guess goes far. A few collinear magnetic orders are tried wherever a moment survives, and the relaxation keeps the starting symmetry unless such an order lowers it. All this is at 0 K, for perfectly ordered crystals, without zero-point energy, spin–orbit coupling or a Hubbard U."}, "values": {"volume_Å3_per_atom": 10.56, "density_g_per_cm3": 5.05, "formation_energy_eV_per_atom": -2.341, "band_gap_eV": 2.25, "least_direct_gap_eV": 2.36, "magnetic_order": "none"}, "structure": {"cell": {"a": 5.332, "b": 7.493, "c": 5.286}, "sites": [["Ca", "4c", 0.0408, 0.25, 0.4915], ["Ge", "4a", 0, 0, 0], ["O", "4c", 0.4848, 0.25, 0.5747], ["O", "8d", 0.211, 0.5388, 0.7097]], "relaxed_in": "PBE+D3", "starting_structure": "a calculated one from the Materials Project", "before_relaxation": {"space_group": "Pnma", "cell": {"a": 5.374, "b": 7.553, "c": 5.332}, "sites": [["Ca", "4c", 0.0399, 0.25, 0.4917], ["Ge", "4a", 0, 0, 0], ["O", "4c", 0.484, 0.25, 0.5737], ["O", "8d", 0.2121, 0.5384, 0.7104]]}}, "notes_on_the_results": {"notes": ["Relaxed CaGeO₃: space group Pnma, 20 atoms in the primitive cell, 10.56 Å³ per atom, 5.05 g/cm³", "Neighbours: Ca has 10 O (8 at 2.31 to 2.61 and 2 at 3.00 to 3.01 Å) [2 more O at 3.20 Å]. Ge has 6 O at 1.92 Å [GeO₆ octahedron]. O1 has 2 Ge at 1.92 Å (156° apart) and 4 Ca (2 at 2.31 to 2.41 and 2 at 3.00 to 3.01 Å). O2 has 2 Ge at 1.92 Å (155° apart) and 3 Ca (1 at 2.33, 1 at 2.54 and 1 at 2.61 Å). The shortest Ca–Ge distance is 3.08 Å, Ca–Ca 3.69 Å and Ge–Ge 3.75 Å.", "Formation energy: −2.341 eV per atom, from fcc Ca (space group Fm-3m), Ge (space group Fd-3m) and O₂ molecules.", "Magnetism: no moments survive from a start with parallel spins.", "Band gap (PBE+D3): 2.25 eV, indirect, from the zone-boundary point k = (0.5, 0, 0.5) to Γ. The least direct gap is 2.36 eV, at Γ. Here k is in the reciprocal axes of the conventional cell."]}, "run_times": {"this_calculation": ["PBE+D3 single point, 2 runs (20 atoms): 9 s (54 k-points, spin-polarised) and 11 s (200 k-points) on 4 vCPUs (AMD EPYC).", "PBE+D3 relaxation (20 atoms, 54 k-points, 5 steps): 10 s on 4 vCPUs (AMD EPYC).", "PBE+D3 single point with band energies, 2 runs (20 atoms, 54 k-points): 6 s (bands at 15 k-points) and 12 s (bands at 73 k-points) on 4 vCPUs (AMD EPYC).", "s-dftd3, D3 dispersion energies at several volumes (20 atoms): 1 s on 4 vCPUs (Intel Xeon).", "Together these used 3.3 vCPU-minutes."]}}